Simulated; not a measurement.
{"formula": "Ba2ZnO3", "space_group": "C2/c", "property": "surface energy and band edges", "of": {"face": "(0 1 0)", "termination": "half a plane of Zn4O2, with Ba2O3 at 1.16 Å beneath it as cut"}, "method": {"name": "r²SCAN on a slab, with HSE06 for the band edges that are marked so", "program": "dft", "known_error": "In our tests on ten faces, ionisation energies were on average 0.4 eV off in HSE06 and 0.8 in r²SCAN, and up to 1.1 and 1.7 too low (MgO), and seven faces' affinities 0.3 and 0.4 eV off on average, and up to 0.9 and 1.2; the surface energy is untested."}, "notes": ["The band edges are the crystal's own, and leave out the face's states in the gap.", "The cut leaves half of one plane on each side, and a face that ends in a whole plane can have very different values.", "The cut breaks 10.9 Ba–O (2.69 to 2.91 Å) and 5.4 Zn–O (1.98 Å) bonds per nm², for the two new faces together.", "The slab is bare and stoichiometric. A learned potential (PET-OMat) chose its cut and starting positions, from which r²SCAN relaxed it, with its middle held. A reconstruction may have been missed.", "The remaining notes are on the crystal's structure and ground state.", "The gap in r²SCAN is typically 20 to 30% too narrow, by our tests."], "structure": {"cell": {"a": 5.85, "b": 11.374, "c": 12.583, "beta": 93.3}, "sites": [["Ba", "8f", 0.2336, 0.2051, 0.3474], ["Ba", "8f", 0.2409, 0.1037, 0.925], ["Zn", "8f", 0.2294, 0.4983, 0.8362], ["O", "4e", 0, 0.0031, 0.25], ["O", "4e", 0, 0.4063, 0.25], ["O", "8f", 0.1817, 0.3297, 0.8669], ["O", "8f", 0.2271, 0.0985, 0.5352]], "relaxed_in": "r²SCAN", "starting_structure": "a measured one from the Crystallography Open Database", "slab": {"atoms": 72, "thickness_A": 17.1, "surface_cell": {"a": 5.85, "b": 12.58, "gamma": 86.7}}}, "values": {"surface_energy_J_per_m2": 0.75, "ionisation_energy_eV": 4.24, "electron_affinity_eV": 0.8, "ionisation_energy_hse06_eV": 4.89, "electron_affinity_hse06_eV": 0.48, "gap_at_face_eV": 2.56, "filled_surface_states_above_valence_top_eV": 0.12, "empty_surface_states_below_conduction_bottom_eV": 0.76, "tensile_surface_stress_averaged_over_directions_N_per_m": 1.0, "outer_atoms_move_out_from_slab_middle_A": {"Zn": -0.35, "O": 0.13}}, "ground_state": {"method": "r²SCAN", "program": "dft", "energy_above_hull_meV_per_atom": 0, "magnetic_order": "none"}, "notes_on_the_results": {"notes": ["Another cut of this face gives 0.64 J/m²."]}, "run_times": {"this_property": ["The learned potential PET-OMat, first guess at the structure, which DFT may not use (24 atoms): 11 s on 4 vCPUs (AMD EPYC).", "The learned potential PET-OMat, screening and relaxations of candidate slabs, 3 runs (at most 128 atoms): from 58 s (1 face) to 12 min (18 faces) on 16 vCPUs (AMD EPYC), summing to 16 min.", "r²SCAN relaxation in a fixed cell, 8 runs (cell with vacuum): from 48 s (48 atoms, 9 k-points, 4 steps) to 43 min (144 atoms, 4 k-points, 6 steps) on 16 vCPUs, summing to 73 min.", "r²SCAN single point, 10 runs: from 10 s (24 atoms, 36 k-points) to 5.8 min (144 atoms, 4 k-points, cell with vacuum) on 16 vCPUs, summing to 13 min.", "r²SCAN single point, 5 runs: from 11 s (24 atoms, 6 k-points, cell with vacuum) to 40 s (48 atoms, 3 k-points, cell with vacuum) on 4 vCPUs, summing to 2.2 min.", "r²SCAN single point with band energies, 4 runs (cell with vacuum): from 50 s (48 atoms, 16 k-points, bands at 29 k-points) to 7.6 min (144 atoms, 4 k-points, bands at 12 k-points) on 16 vCPUs, summing to 16 min.", "r²SCAN single point with band energies, 2 runs (24 atoms, bands at 1 k-point): 23 s (20 k-points) and 31 s (24 k-points) on 4 vCPUs (AMD EPYC).", "HSE06 single point with band energies (24 atoms, 20 k-points, bands at 1 k-point): 92 s on 16 vCPUs (AMD EPYC).", "HSE06 single point (96 atoms, 2 k-points, cell with vacuum): 53 min on 32 vCPUs (Intel Xeon).", "HSE06 single point, 3 runs (cell with vacuum): from 2.6 min (24 atoms, 6 k-points) to 10 min (48 atoms, 3 k-points) on 16 vCPUs, summing to 17 min.", "Together these used 65 vCPU-hours.", "These runs were for 4 cuts of its faces together."]}}